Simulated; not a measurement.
{"material": "amorphous SiO₂/largely crystalline HfO₂ with an oxide layer of 75% Li and 25% Eu", "family": "dipole layers between amorphous silica and largely crystalline hafnia", "design": {"dopant": "Li", "codopant": "Eu", "share": 25}, "added_cations_1e14_per_cm2": {"Eu": 1.81, "Li": 5.44}, "method": "Learned potentials made this structure. NEP89 quenched the two films, and PET-MAD relaxed them, and then, with every mass set to 25 u, melted the middle of the stack at 5000 K, held it at 3200 K for 4.5 ps, cooled it to 1400 K in 9 ps and then to 100 K, and relaxed it. r²SCAN in VASP at 420 eV (PAW, Γ point, dipole correction) then relaxed it for up to 12 steps, towards 0.12 eV/Å. Atoms tagged 0 stayed where the potentials put them, and those tagged 2 moved as one body. A threshold shift is the vacuum step of a blank, which is the same stack with a layer of HfO₂, less this stack's. The learned potential is poor for open 4f shells, so it melted Y in place of Eu, and only the DFT relaxation tells the two apart. There Eu is trivalent, with its 4f electrons held in the core, so their levels are left out of the gap. Our DFT code has no PAW file of Eu, Gd or Yb with 4f in the core, so VASP calculated these cells. The undoped ones are our DFT code's.", "check_against_measurements": "This method missed its check: for six elements, differences between mean shifts were 0.32 V off, where 0.25 was allowed and predicting no change gives 0.44. That supports a large change's direction, and not its size. The other quantities are unchecked. No measured shift was compared for Eu. No measured shift was compared for Li.", "limits": "There is no silicon channel, gate metal or fixed charge, and the layer was put at the interface by hand. The potentials have no explicit long-range electrostatics. PET-MAD's energies favour large dipoles more than r²SCAN's do, so it probably exaggerates differences between layers. The slab's free faces can set its gap. The melt's height is fixed by an assumed volume for each oxide, which the added thickness mostly repeats.", "note": "This is one small glass. Its step scatters from glass to glass by 0.6 to 1.2 V, depending on the layer, so only the mean of many is a prediction. A state's shares are of its weight inside VASP's PAW spheres, and another division would give other shares.", "zero_of_the_shifts": "The blank only adds HfO₂ to HfO₂, which should shift nothing, yet its vacuum step lies 0.26 ± 0.05 V from that of the stack with no layer, for an unknown cause. So the zero of these shifts is unsure by about that much, and those from the blank were mostly more negative than the measured ones.", "threshold_shift_of_all_cells_V": {"mean": -0.708, "standard_error": 0.075, "cells": 128, "mean_from_the_stack_with_no_layer": -0.443}, "r2SCAN": {"vacuum_step_hafnia_less_silica_eV": -2.138, "slab_gap_eV": 3.283, "highest_filled_state_shares": {"O": 0.98, "Si": 0.01, "Hf": 0.0, "Li": 0.0, "Eu": 0.01}, "lowest_empty_state_shares": {"O": 0.14, "Si": 0.0, "Hf": 0.86, "Li": 0.0, "Eu": 0.0}, "threshold_shift_V": 0.756, "largest_force_left_eV_per_angstrom": 0.082, "dopants": {"Eu": {"effective_coordination_number": 5.22, "oxygen_bond_angstrom": 2.27, "share_of_its_oxygens_on_Si": 0.6, "share_of_its_oxygens_on_Hf": 0.6}, "Li": {"effective_coordination_number": 2.81, "oxygen_bond_angstrom": 1.977, "share_of_its_oxygens_on_Si": 0.88, "share_of_its_oxygens_on_Hf": 0.25}}, "Si_O_Si_bridges": 40, "oxygens_on_one_Si": 16, "O_O_bonds": 0}, "structure_from_the_learned_potentials": {"cell_angstrom": [10.5, 10.5, 28.0], "elements": "O O O O O O O O Si O Si O O O Si O Si O O Si O Si O O Si Si Si O O O Si O O O Si O Si O O O Si O O O O O O O O Si Si Si Si O Si O O O O Si O O Si O Si O Si O O O Si Si Hf O O Hf Hf O O O O Hf O O O O O Hf O Hf O O O O Hf O O Hf O Hf O Hf O O O O O O Hf O O O O Hf Hf Hf O Hf O O Hf O O O Hf O Hf O O O Hf Hf O O Hf O Hf O O O Hf O Hf O Li O Li O Eu Eu O Li Li Li O O O Li", "tags": "00101010110110110010100000011110010101010110100010100010111100111010101121212222121221211112112121121212221122221211212211212212212211211112121111111111111111", "positions_angstrom": [[5.346, 7.885, 5.592], [6.791, 5.822, 5.993], [8.594, 1.976, 10.244], [0.037, 2.566, 6.808], [5.918, 5.596, 12.217], [3.437, 4.273, 8.227], [9.246, 7.474, 10.449], [1.665, 0.792, 5.84], [7.927, 8.352, 10.667], [6.268, 0.762, 10.271], [1.586, 2.216, 6.602], [7.254, 4.886, 9.989], [2.4, 2.052, 12.648], [2.336, 8.826, 7.338], [7.753, 0.72, 9.644], [1.9, 3.186, 10.262], [7.77, 0.373, 6.441], [4.191, 5.452, 5.969], [8.112, 3.845, 12.223], [1.474, 7.513, 7.815], [5.79, 3.158, 11.438], [8.383, 5.905, 6.262], [7.542, 0.557, 8.036], [5.347, 9.317, 7.789], [9.937, 8.491, 6.052], [5.214, 8.133, 8.903], [2.143, 9.734, 5.977], [10.476, 2.841, 11.946], [7.357, 8.247, 12.228], [4.156, 8.276, 10.071], [8.9, 2.445, 11.84], [5.153, 6.782, 7.988], [8.458, 3.424, 8.128], [3.698, 0.812, 14.723], [2.932, 2.97, 9.042], [8.439, 9.872, 10.303], [5.375, 6.476, 6.391], [8.711, 6.671, 13.99], [8.534, 5.994, 7.887], [2.76, 9.813, 12.921], [9.028, 3.075, 6.63], [8.525, 1.16, 12.68], [9.943, 5.078, 9.755], [8.937, 9.77, 6.142], [4.722, 0.972, 12.221], [9.098, 7.178, 5.516], [3.725, 9.862, 5.536], [1.899, 6.135, 7.035], [8.367, 9.289, 14.388], [8.52, 4.809, 8.998], [7.692, 7.886, 13.839], [2.922, 4.879, 6.796], [5.168, 9.394, 6.16], [10.449, 7.977, 7.507], [7.862, 10.324, 15.52], [0.84, 8.941, 5.273], [6.672, 7.977, 9.73], [1.068, 0.605, 10.896], [6.541, 0.641, 15.042], [1.315, 2.097, 11.374], [6.382, 10.398, 5.727], [2.355, 1.893, 7.989], [3.342, 0.817, 13.104], [4.163, 2.146, 9.717], [3.275, 5.793, 15.455], [8.192, 1.866, 5.933], [5.195, 1.791, 10.876], [2.261, 3.598, 6.004], [1.283, 7.14, 9.394], [8.988, 4.465, 5.778], [0.066, 6.488, 10.337], [6.769, 4.466, 11.498], [3.966, 2.428, 22.302], [9.819, 9.076, 17.8], [2.677, 4.181, 22.672], [5.606, 7.837, 16.664], [1.301, 4.18, 21.202], [0.179, 9.43, 20.905], [7.958, 5.923, 20.711], [7.953, 9.425, 20.71], [1.129, 2.376, 17.145], [3.963, 9.428, 22.302], [5.013, 6.135, 17.631], [5.432, 5.929, 20.904], [5.117, 7.678, 22.723], [6.772, 4.162, 19.074], [2.705, 9.428, 20.719], [5.401, 4.186, 17.174], [0.951, 7.764, 15.248], [0.35, 4.304, 17.222], [10.246, 4.634, 15.427], [7.923, 7.677, 22.663], [6.477, 2.393, 17.074], [7.214, 7.635, 18.806], [1.3, 7.681, 21.204], [4.441, 9.542, 16.638], [2.672, 0.678, 22.673], [3.102, 9.615, 18.582], [1.688, 7.626, 18.92], [3.969, 5.928, 22.3], [6.766, 0.582, 19.1], [6.552, 4.18, 21.197], [1.555, 0.665, 19.089], [10.363, 7.681, 22.727], [5.119, 4.179, 22.724], [2.675, 7.681, 22.675], [1.735, 9.66, 16.974], [1.529, 4.229, 19.039], [9.211, 9.428, 22.294], [2.708, 5.932, 20.718], [0.181, 2.43, 20.906], [5.427, 9.43, 20.907], [3.903, 2.71, 16.756], [9.213, 2.429, 22.295], [4.96, 1.042, 16.374], [0.191, 0.582, 17.437], [5.115, 0.679, 22.726], [2.794, 2.537, 18.521], [7.922, 0.681, 22.659], [10.362, 0.679, 22.723], [0.599, 7.717, 17.198], [4.207, 7.996, 18.776], [7.924, 4.181, 22.672], [9.929, 6.202, 17.782], [6.544, 0.68, 21.194], [7.955, 2.437, 20.711], [8.044, 9.552, 18.65], [0.184, 5.931, 20.91], [10.366, 4.178, 22.725], [3.837, 7.333, 15.613], [1.298, 0.68, 21.202], [9.213, 5.927, 22.297], [9.254, 0.877, 18.774], [9.129, 0.652, 16.101], [6.547, 7.68, 21.193], [4.579, 4.826, 15.405], [3.289, 6.113, 18.72], [4.071, 4.164, 18.785], [4.071, 0.845, 18.395], [2.707, 2.426, 20.72], [8.057, 5.71, 18.456], [5.429, 2.43, 20.906], [7.796, 2.342, 18.614], [9.168, 3.776, 18.17], [6.826, 0.673, 13.124], [0.68, 6.332, 11.78], [4.487, 4.957, 13.311], [7.19, 9.415, 16.796], [2.752, 9.114, 14.986], [0.365, 6.035, 13.828], [6.378, 7.698, 14.806], [5.395, 7.244, 11.384], [8.339, 5.243, 15.193], [9.908, 0.029, 11.563], [2.53, 5.595, 14.076], [7.214, 5.382, 16.738], [2.259, 5.685, 16.847], [2.678, 9.318, 10.876]]}, "structure_after_r2SCAN": {"cell_angstrom": [10.5, 10.5, 28.0], "elements": "O O O O O O O O Si O Si O O O Si O Si O O Si O Si O O Si Si Si O O O Si O O O Si O Si O O O Si O O O O O O O O Si Si Si Si O Si O O O O Si O O Si O Si O Si O O O Si Si Hf O O Hf Hf O O O O Hf O O O O O Hf O Hf O O O O Hf O O Hf O Hf O Hf O O O O O O Hf O O O O Hf Hf Hf O Hf O O Hf O O O Hf O Hf O O O Hf Hf O O Hf O Hf O O O Hf O Hf O Li O Li O Eu Eu O Li Li Li O O O Li", "tags": "00101010110110110010100000011110010101010110100010100010111100111010101121212222121221211112112121121212221122221211212211212212212211211112121111111111111111", "positions_angstrom": [[5.346, 7.885, 5.592], [6.791, 5.822, 5.993], [8.736, 1.984, 10.228], [0.037, 2.566, 6.808], [6.029, 5.643, 12.247], [3.437, 4.273, 8.227], [9.302, 7.498, 10.346], [1.665, 0.792, 5.84], [7.97, 8.342, 10.578], [6.389, 0.923, 10.293], [1.586, 2.216, 6.602], [7.272, 4.863, 10.002], [2.445, 1.971, 12.626], [2.336, 8.826, 7.338], [7.841, 0.76, 9.622], [1.932, 3.179, 10.291], [7.77, 0.373, 6.441], [4.191, 5.452, 5.969], [8.102, 3.761, 12.224], [1.474, 7.513, 7.815], [5.682, 3.27, 11.465], [8.383, 5.905, 6.262], [7.542, 0.557, 8.036], [5.347, 9.317, 7.789], [9.937, 8.491, 6.052], [5.214, 8.133, 8.903], [2.143, 9.734, 5.977], [10.538, 2.931, 12.019], [7.427, 8.14, 12.13], [4.199, 8.241, 10.106], [8.988, 2.42, 11.833], [5.153, 6.782, 7.988], [8.458, 3.424, 8.128], [3.839, 0.568, 14.562], [2.932, 2.97, 9.042], [8.453, 9.884, 10.29], [5.375, 6.476, 6.391], [8.854, 6.406, 13.76], [8.534, 5.994, 7.887], [2.838, 9.732, 12.668], [9.028, 3.075, 6.63], [8.628, 1.115, 12.655], [9.956, 5.078, 9.747], [8.937, 9.77, 6.142], [4.789, 0.975, 12.142], [9.098, 7.178, 5.516], [3.725, 9.862, 5.536], [1.899, 6.135, 7.035], [8.634, 9.03, 14.211], [8.52, 4.809, 8.998], [7.869, 7.656, 13.681], [2.922, 4.879, 6.796], [5.168, 9.394, 6.16], [10.449, 7.977, 7.507], [8.067, 10.14, 15.24], [0.84, 8.941, 5.273], [6.71, 7.994, 9.652], [0.955, 0.64, 10.902], [6.717, 0.4, 14.731], [1.321, 2.095, 11.392], [6.382, 10.398, 5.727], [2.355, 1.893, 7.989], [3.409, 0.715, 12.982], [4.192, 2.152, 9.67], [3.526, 5.507, 15.195], [8.192, 1.866, 5.933], [5.222, 1.863, 10.839], [2.261, 3.598, 6.004], [1.329, 7.16, 9.378], [8.988, 4.465, 5.778], [0.099, 6.502, 10.273], [6.801, 4.477, 11.514], [4.249, 2.163, 21.974], [10.029, 8.829, 17.478], [2.96, 3.916, 22.344], [5.802, 7.609, 16.522], [1.583, 3.915, 20.875], [0.461, 9.165, 20.578], [8.241, 5.658, 20.384], [8.235, 9.16, 20.383], [1.365, 2.109, 16.875], [4.245, 9.163, 21.975], [5.298, 5.827, 17.394], [5.714, 5.664, 20.577], [5.4, 7.413, 22.396], [7.02, 3.882, 18.772], [2.987, 9.163, 20.392], [5.655, 3.898, 16.885], [1.154, 7.409, 15.024], [0.573, 4.019, 16.956], [10.346, 4.2, 15.21], [8.205, 7.412, 22.336], [6.721, 2.105, 16.795], [7.444, 7.384, 18.441], [1.582, 7.416, 20.876], [4.62, 9.289, 16.39], [2.954, 0.413, 22.346], [3.328, 9.35, 18.256], [1.942, 7.358, 18.624], [4.251, 5.663, 21.972], [7.026, 0.344, 18.814], [6.834, 3.914, 20.87], [1.795, 0.379, 18.776], [10.646, 7.416, 22.4], [5.401, 3.914, 22.397], [2.957, 7.416, 22.348], [1.93, 9.382, 16.675], [1.797, 3.968, 18.75], [9.494, 9.163, 21.967], [2.991, 5.667, 20.391], [0.463, 2.165, 20.578], [5.71, 9.165, 20.58], [4.154, 2.425, 16.484], [9.496, 2.164, 21.968], [5.196, 0.757, 16.127], [0.423, 0.323, 17.132], [5.397, 0.414, 22.399], [3.043, 2.267, 18.21], [8.204, 0.416, 22.332], [10.644, 0.414, 22.396], [0.81, 7.459, 16.946], [4.445, 7.724, 18.43], [8.207, 3.916, 22.345], [10.159, 5.936, 17.48], [6.827, 0.415, 20.867], [8.238, 2.172, 20.384], [8.287, 9.317, 18.337], [0.466, 5.666, 20.583], [10.648, 3.912, 22.398], [4.079, 7.034, 15.438], [1.58, 0.415, 20.874], [9.495, 5.662, 21.97], [9.506, 0.617, 18.476], [9.338, 0.469, 15.834], [6.83, 7.415, 20.866], [4.808, 4.519, 15.148], [3.537, 5.804, 18.406], [4.315, 3.878, 18.491], [4.304, 0.579, 18.135], [2.989, 2.161, 20.392], [8.291, 5.422, 18.119], [5.711, 2.165, 20.579], [8.057, 2.084, 18.303], [9.426, 3.53, 17.956], [6.85, 0.602, 12.858], [0.781, 6.402, 11.683], [4.553, 4.659, 13.015], [7.352, 9.301, 16.551], [2.947, 8.793, 14.674], [0.535, 5.64, 13.626], [6.598, 7.501, 14.698], [5.501, 7.26, 11.394], [8.44, 4.829, 14.8], [9.887, -0.062, 11.639], [2.794, 5.356, 13.797], [7.471, 5.006, 16.435], [2.493, 5.348, 16.564], [2.652, 9.143, 10.784]]}, "run_times": ["melt and quench of 2 cells with the learned potential PET-MAD, 64 runs (158 atoms): 2,385 to 8,023 s each on 4 vCPUs (AMD EPYC, Intel Xeon).", "r²SCAN relaxation in VASP, 128 runs (158 atoms): 841 to 3,343 s each on 16 vCPUs (AMD EPYC, Intel Xeon).", "HSE06 single point in VASP, 4 runs (158 atoms): 1,158 to 1,667 s each on 16 vCPUs (AMD EPYC, Intel Xeon)."]}